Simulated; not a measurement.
{"conductor": "Al3Hf (D022)", "space_group": "I4/mmm (139)", "shape": "a free-standing (112) film", "atoms_in_the_bare_cut's_repeat": "Al18Hf6", "nominal_thickness_nm_at_r²SCAN's_lattice": 1.41, "series": ["The (112) films of Al3Hf (D022)"], "about": "The ballistic conductance counts the channels that are open along the current, with the atoms at rest. It's the most that this perfect periodic structure could pass, with ideal contacts, and isn't a resistivity: a real line conducts far less once it's longer than a mean free path, and roughness can scatter its surface's states most.", "method": "Plane-wave PAW DFT in VASP, in r²SCAN, PBEsol, RPBE and PBEsol+SOC, at 450 eV, with the datasets Al and Hf_pv, about 15 Å of vacuum and no dipole correction. The structure is r²SCAN's, and in PBEsol and RPBE it's scaled evenly to that method's own bulk volume, without being relaxed again. PBEsol+SOC adds spin–orbit coupling to PBEsol's converged potential, without further self-consistency. The self-consistent run, which gives the work function, has a Gaussian smearing of 0.06 eV, and k-points that span 60 Å or more. In its fixed potential we took the bands and their slopes at 81 k-points in r²SCAN. Our own script then continued each level linearly across its cell of that mesh, found the chemical potential at 300 K, and averaged the number of open channels over the electrons' energies. The bulk's values are calculated likewise, along the same direction. The nominal thickness is that of a layer that holds the conductor's atoms at the bulk's mean volume for an atom. The excess energy is at 0 K, over as much of the bulk crystal as its atoms make. 1 fΩ m² is 10⁻¹⁵ Ω m², and one quantum is 77.5 µS.", "structure_found_by": "It's a flat cut through the crystal. It keeps r²SCAN's bulk lattice along its plane, in the shortest repeat. PBEsol relaxed all its atoms, both as cut and from a shaken start with no symmetry. The shaken one ended no lower, to within 8 meV, so r²SCAN then relaxed the other. Longer repeats and other packings weren't searched, so it needn't be the lowest form, and a real film might reconstruct or break up. r²SCAN's relaxation has 0.1 eV of smearing, and k-points that span 40 Å or more. With those it also tried a start with parallel moments and one with mixed signs. No moment of 0.1 μB stayed that lowers the cell by 3 meV, so the final runs start with no spin.", "tests": "Our sums gave free electrons' exact conductance within 1% in one, two and three dimensions, but they can miscount at a node or a small gap, usually upwards, unless the mesh there is very fine. Several metals' bulk conductances are within about 1% of those that a second code, our DFT code, gave by another method, and CoSi's and CuAl2's within 3%. A finer mesh moved most tested bulks' by at most about 1%. In seven films, of Cu, Ru, Mo, NiAl, MoP, CoSi and NbAs, a cutoff of 600 eV, 5 Å more vacuum, denser k-points or a finer mesh for the bands moved r²SCAN's conductance by at most 1.1%, its excess energy by 0.4% and its work function by 0.03 eV (0.7%). ", "lab_check": "The conductance hasn't been checked against measurements. The work functions missed our check, on 24 clean faces of ten elements, in films of 1.5 nm or more, against Derry, Kern and Worth's recommended values (as arXiv:1902.07811 quotes them). On average r²SCAN's were 0.28 eV (5.9%) off, PBEsol's 0.20 eV (4.2%) and RPBE's 0.41 eV (8.7%), mostly too low, where our mark was 5%. Their changes between faces were 38 to 43% off, against a mark of 35%, though about 89% had the right sign.", "results": {"r²SCAN": {"ballistic_conductance_along": {"[11-1]": {"in_quanta_of_2e2_over_h_per_nm_of_width": 6.44, "per_area_of_the_cross_section_per_fOhm_m2": 0.354, "the_bulk's_per_fOhm_m2": 0.485, "over_the_bulk's": 0.73, "quanta_with_the_chemical_potential_shifted_by_eV": {"-0.2": 6.78, "-0.1": 6.32, "+0.1": 7.03, "+0.2": 6.45}, "conductivity_over_the_bulk's_if_all_states_had_one_lifetime": 0.43}, "[1-10]": {"in_quanta_of_2e2_over_h_per_nm_of_width": 6.32, "per_area_of_the_cross_section_per_fOhm_m2": 0.348, "the_bulk's_per_fOhm_m2": 0.465, "over_the_bulk's": 0.747, "quanta_with_the_chemical_potential_shifted_by_eV": {"-0.2": 5.61, "-0.1": 5.99, "+0.1": 6.52, "+0.2": 5.92}, "conductivity_over_the_bulk's_if_all_states_had_one_lifetime": 0.369}}, "density_of_states_at_the_chemical_potential_per_eV_and_atom_of_the_conductor": 0.388, "the_bulk's_density_of_states": 0.289, "work_function_eV": 3.99, "excess_energy_eV_per_atom": 0.247, "excess_energy_per_nominal_surface_J_m2": 1.64}, "PBEsol": {"lengths_scaled_by": 0.999, "ballistic_conductance_along": {"[11-1]": {"in_quanta_of_2e2_over_h_per_nm_of_width": 6.71, "per_area_of_the_cross_section_per_fOhm_m2": 0.369, "the_bulk's_per_fOhm_m2": 0.485, "over_the_bulk's": 0.761, "quanta_with_the_chemical_potential_shifted_by_eV": {"-0.2": 6.91, "-0.1": 6.6, "+0.1": 7.18, "+0.2": 6.29}, "conductivity_over_the_bulk's_if_all_states_had_one_lifetime": 0.44}, "[1-10]": {"in_quanta_of_2e2_over_h_per_nm_of_width": 6.32, "per_area_of_the_cross_section_per_fOhm_m2": 0.348, "the_bulk's_per_fOhm_m2": 0.462, "over_the_bulk's": 0.752, "quanta_with_the_chemical_potential_shifted_by_eV": {"-0.2": 5.52, "-0.1": 5.81, "+0.1": 6.64, "+0.2": 5.8}, "conductivity_over_the_bulk's_if_all_states_had_one_lifetime": 0.351}}, "density_of_states_at_the_chemical_potential_per_eV_and_atom_of_the_conductor": 0.44, "the_bulk's_density_of_states": 0.31, "work_function_eV": 4.03, "excess_energy_eV_per_atom": 0.256, "excess_energy_per_nominal_surface_J_m2": 1.7}, "RPBE": {"lengths_scaled_by": 1.0134, "ballistic_conductance_along": {"[11-1]": {"in_quanta_of_2e2_over_h_per_nm_of_width": 6.56, "per_area_of_the_cross_section_per_fOhm_m2": 0.356, "the_bulk's_per_fOhm_m2": 0.474, "over_the_bulk's": 0.752, "quanta_with_the_chemical_potential_shifted_by_eV": {"-0.2": 7.05, "-0.1": 6.4, "+0.1": 7.18, "+0.2": 6.23}, "conductivity_over_the_bulk's_if_all_states_had_one_lifetime": 0.451}, "[1-10]": {"in_quanta_of_2e2_over_h_per_nm_of_width": 6.24, "per_area_of_the_cross_section_per_fOhm_m2": 0.338, "the_bulk's_per_fOhm_m2": 0.454, "over_the_bulk's": 0.745, "quanta_with_the_chemical_potential_shifted_by_eV": {"-0.2": 5.75, "-0.1": 5.47, "+0.1": 6.56, "+0.2": 5.65}, "conductivity_over_the_bulk's_if_all_states_had_one_lifetime": 0.354}}, "density_of_states_at_the_chemical_potential_per_eV_and_atom_of_the_conductor": 0.443, "the_bulk's_density_of_states": 0.316, "work_function_eV": 3.85, "excess_energy_eV_per_atom": 0.216, "excess_energy_per_nominal_surface_J_m2": 1.4}, "PBEsol+SOC": {"lengths_scaled_by": 0.999, "ballistic_conductance_along": {"[11-1]": {"in_quanta_of_2e2_over_h_per_nm_of_width": 6.3, "per_area_of_the_cross_section_per_fOhm_m2": 0.347, "the_bulk's_per_fOhm_m2": 0.48, "over_the_bulk's": 0.723, "quanta_with_the_chemical_potential_shifted_by_eV": {"-0.2": 6.72, "-0.1": 6.42, "+0.1": 6.75, "+0.2": 6.17}, "conductivity_over_the_bulk's_if_all_states_had_one_lifetime": 0.408}, "[1-10]": {"in_quanta_of_2e2_over_h_per_nm_of_width": 6.01, "per_area_of_the_cross_section_per_fOhm_m2": 0.331, "the_bulk's_per_fOhm_m2": 0.456, "over_the_bulk's": 0.725, "quanta_with_the_chemical_potential_shifted_by_eV": {"-0.2": 5.33, "-0.1": 5.64, "+0.1": 6.01, "+0.2": 5.65}, "conductivity_over_the_bulk's_if_all_states_had_one_lifetime": 0.34}}, "density_of_states_at_the_chemical_potential_per_eV_and_atom_of_the_conductor": 0.436, "the_bulk's_density_of_states": 0.309}}, "agreement_on_the_conductance_per_area": {"[11-1]": {"range_across_methods_as_percent_of_their_mean": 6, "it_is": "below the bulk's in every method"}, "[1-10]": {"range_across_methods_as_percent_of_their_mean": 5, "it_is": "below the bulk's in every method"}}, "inside_the_film": {"about": "In r²SCAN. The shares of the conductance along [11-1] weigh each state by its projections on the atoms' spheres, which favour d orbitals.", "layers": 6, "spacings_of_the_top_layers_in_the_bulk_and_here_A": [[2.349, 2.324], [2.349, 2.349], [2.349, 2.348]], "percent_of_the_conductance_by_layer_from_the_top": [["Al3Hf", 24.8], ["Al3Hf", 12.9], ["Al3Hf", 12.3], ["Al3Hf", 12.3], ["Al3Hf", 12.9], ["Al3Hf", 24.8]]}, "structure_in_r²SCAN": {"repeat_A": [[5.2206, 0.0, 0.0], [0.0, 5.5422, 0.0]], "currents'_directions": {"[11-1]": [1.0, 0.0, 0.0], "[1-10]": [0.0, 1.0, 0.0]}, "atoms_A": [["Al", 0.479, 1.452, 7.521], ["Al", 0.479, 4.091, 7.521], ["Al", 2.796, 0.0, 7.41], ["Hf", 3.105, 2.771, 7.562], ["Al", 1.942, 4.139, 9.852], ["Al", 1.942, 1.404, 9.852], ["Al", 4.584, 2.771, 9.878], ["Hf", 4.526, 0.0, 9.727], ["Al", 3.424, 1.384, 12.173], ["Al", 3.424, 4.158, 12.173], ["Al", 0.785, 0.0, 12.143], ["Hf", 0.817, 2.771, 12.216], ["Al", 4.884, 4.155, 14.527], ["Al", 4.884, 1.387, 14.527], ["Al", 2.302, 2.771, 14.557], ["Hf", 2.27, 0.0, 14.484], ["Al", 1.145, 1.368, 16.848], ["Al", 1.145, 4.175, 16.848], ["Al", 3.723, 0.0, 16.822], ["Hf", 3.782, 2.771, 16.973], ["Al", 2.608, 4.223, 19.179], ["Al", 2.608, 1.32, 19.179], ["Al", 0.291, 2.771, 19.29], ["Hf", -0.018, 0.0, 19.138]]}, "run_times": ["r²SCAN relaxation of a bulk crystal, in VASP, 2 runs (4 atoms): 52 to 136 s each on 16 vCPUs (AMD EPYC).", "r²SCAN bands of a bulk crystal, in VASP (4 atoms): 878 s on 32 vCPUs (AMD EPYC).", "PBEsol relaxation of a bulk crystal, in VASP, 2 runs (4 atoms): 27 to 42 s each on 16 vCPUs (AMD EPYC, Intel Xeon).", "PBEsol bands of a bulk crystal, in VASP (4 atoms): 510 s on 32 vCPUs (AMD EPYC).", "RPBE relaxation of a bulk crystal, in VASP, 2 runs (4 atoms): 23 to 39 s each on 16 vCPUs (AMD EPYC, Intel Xeon).", "RPBE bands of a bulk crystal, in VASP (4 atoms): 536 s on 32 vCPUs (AMD EPYC).", "PBEsol bands with spin–orbit coupling of a bulk crystal, in VASP (4 atoms): 1,892 s on 32 vCPUs (AMD EPYC).", "PBEsol relaxation of a film, in VASP, 2 runs (24 atoms): 393 to 550 s each on 32 vCPUs (AMD EPYC).", "r²SCAN relaxation of a film, in VASP (24 atoms): 448 s on 32 vCPUs (AMD EPYC).", "r²SCAN single point of a film, in VASP, 2 runs (24 atoms): 482 to 761 s each on 32 vCPUs (AMD EPYC).", "r²SCAN bands of a film, in VASP (24 atoms): 1,217 s on 32 vCPUs (AMD EPYC).", "r²SCAN single point of a bulk crystal, in VASP (4 atoms): 1,009 s on 16 vCPUs (AMD EPYC).", "PBEsol bands of a film, in VASP (24 atoms): 534 s on 32 vCPUs (Intel Xeon).", "PBEsol single point of a bulk crystal, in VASP (4 atoms): 222 s on 16 vCPUs (AMD EPYC).", "RPBE bands of a film, in VASP (24 atoms): 1,011 s on 32 vCPUs (AMD EPYC).", "RPBE single point of a bulk crystal, in VASP (4 atoms): 391 s on 16 vCPUs (Intel Xeon).", "PBEsol bands with spin–orbit coupling of a film, in VASP (24 atoms): 2,736 s on 32 vCPUs (Intel Xeon)."]}